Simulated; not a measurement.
{"formula": "C16H12FeN8", "space_group": "C2/c", "property": "magnetic ground state among collinear orders", "method": {"name": "r²SCAN+rVV10", "program": "dft", "known_error": "On insulators without a U in our tests, it told rightly whether a magnet has a net moment or is an antiferromagnet in 124 of 135, missed measured ordered moments by 0.4 μB on average, and gave an order to 9 of 22 that really have none. Its competing phases and elements may have used any of our builds. Put on one zero, their energies agreed within 0.13 meV per atom in nine of ten, but about one magnetic run in fifty ended in another state."}, "notes": ["The gap in r²SCAN+rVV10 is typically 20 to 30% too narrow, by our tests."], "caution": "Some of these results are doubtful; see the notes after them.", "values": {"magnetic_order": "none", "kind_of_order_is_decided_in_this_method": true, "net_moment_μB_per_formula_unit": 0.0, "list_of_orders": [{"order": "spins opposed in none of the Fe–Fe pairs at 7.18 Å, all at 7.90 Å and half at 8.39 Å (3.4 μB on Fe)", "energy_meV_per_magnetic_atom": -0.2}, {"order": "parallel spins (3.4 μB on Fe)", "energy_meV_per_magnetic_atom": 0}, {"order": "spins opposed in none of the Fe–Fe pairs at 7.18 Å, none at 7.90 Å and all at 8.39 Å (3.4 μB on Fe)", "energy_meV_per_magnetic_atom": 0.5}, {"order": "spins opposed in all of the Fe–Fe pairs at 7.18 Å, all at 7.90 Å and half at 8.39 Å (3.4 μB on Fe)", "energy_meV_per_magnetic_atom": 9.2}]}, "structure": {"cell": {"a": 7.905, "b": 15.961, "c": 12.684, "beta": 97.89}, "sites": [["Fe", "4e", 0, 0.1052, 0.25], ["C", "8f", 0.024, 0.2544, 0.5767], ["C", "8f", 0.0754, 0.2744, 0.2232], ["C", "8f", 0.1337, 0.2414, 0.8729], ["C", "8f", 0.1552, 0.346, 0.1912], ["C", "8f", 0.1986, 0.1617, 0.8566], ["C", "8f", 0.2227, 0.3098, 0.8407], ["C", "8f", 0.196, 0.0209, 0.6313], ["C", "8f", 0.1962, 0.0826, 0.473], ["N", "8f", 0.1352, 0.1968, 0.2054], ["N", "8f", 0.1388, 0.0204, 0.1936], ["N", "8f", 0.2274, 0.4328, 0.4317], ["N", "8f", 0.1375, 0.1006, 0.3867], ["H", "8f", 0.0102, 0.227, 0.497], ["H", "8f", 0.0527, 0.3207, 0.5705], ["H", "8f", 0.1025, 0.4071, 0.2032], ["H", "8f", 0.1343, 0.106, 0.88], ["H", "8f", 0.134, 0.2239, 0.6229], ["H", "8f", 0.1788, 0.3729, 0.8522]], "relaxed_in": "r²SCAN+rVV10", "starting_structure": "a measured one from the Crystallography Open Database"}, "ground_state": {"method": "r²SCAN+rVV10", "program": "dft", "energy_above_hull_meV_per_atom": 224}, "notes_on_the_results": {"notes": ["By their coarse meshes of k-points, the list's energies can be several meV off.", "The crystal's relaxation moved far from the starting structure.", "Its volume ends 5% smaller and its cell's c ends 7% shorter than in the measured structure from which it began. The calculation leaves out thermal and zero-point expansion.", "An atom of Fe has a shortest bond of 1.92 Å, against 2.13 in the starting structure. So it may have ended in a lower spin state than the real crystal's, and then the structure, moments and gap aren't the real one's.", "This is the lowest state found from 21 collinear starts. The list's distances and energies, per Fe, are from rougher runs with fewer k-points, on one structure close to the final one. With the two compared states relaxed and with the full k-points, this state lies 168 meV per Fe below parallel spins. The list leaves out further states, from +9.6 up."]}}